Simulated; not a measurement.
{"formula": "IrPTe", "space_group": "P2_13", "property": "electronic permittivity and Born charges", "method": {"name": "HSE06 perturbation theory, with the ions held, on the structure from r²SCAN", "program": "dft", "known_error": "In our tests of HSE06 on 19 crystals without moments, the electronic permittivity was typically 2% from the measured one, and at worst 35% too low."}, "notes": ["The indices and the reflectance, at normal incidence, hold well below the gap and above the vibrations, and the polarisability is by Clausius and Mossotti's relation.", "Tensors have x along a and y in the plane of a and b, and a Born tensor is that of the atom at its site's listed position, with a row for each direction of the field.", "The structure's stability wasn't tested in HSE06.", "The values leave out spin–orbit coupling."], "caution": "Some of these results are doubtful; see the notes after them.", "values": {"electronic_permittivity": 14.8, "refractive_index": 3.85, "principal_refractive_indices": [3.846, 3.846, 3.846], "birefringence": 0.0, "reflectance_below_the_gap": 0.345, "electronic_polarisability_Å3_per_formula_unit": 10.9, "electronic_permittivity_tensor": [[14.8, 0, 0], [0, 14.8, 0], [0, 0, 14.8]], "born_charges_e": [{"site": "Ir", "mean": -4.23, "tensor": [[-4.23, -0.39, -0.68], [-0.68, -4.23, -0.39], [-0.39, -0.68, -4.23]]}, {"site": "P", "mean": 2.42, "tensor": [[2.42, 0.22, 0.43], [0.43, 2.42, 0.22], [0.22, 0.43, 2.42]]}, {"site": "Te", "mean": 1.81, "tensor": [[1.81, 0.21, 0.27], [0.27, 1.81, 0.21], [0.21, 0.27, 1.81]]}]}, "structure": {"cell": {"a": 6.063}, "sites": [["Ir", "4a", 0.2702, 0.2702, 0.2702], ["P", "4a", 0.8686, 0.8686, 0.8686], ["Te", "4a", 0.6294, 0.6294, 0.6294]], "relaxed_in": "r²SCAN", "starting_structure": "a calculated one from the Alexandria database"}, "ground_state": {"method": "r²SCAN", "program": "dft", "energy_above_hull_meV_per_atom": 7, "magnetic_order": "none"}, "notes_on_the_results": {"notes": ["Where the gap without exact exchange is narrow or closed, as it is here, HSE06's electronic permittivity can be far off.", "The remaining notes are on the crystal's structure and ground state.", "Learned potentials relaxed some other structures of this formula and put them higher, and DFT didn't calculate them, so one may still be lower.", "Without spin–orbit coupling, a narrow gap in r²SCAN of a compound of Sb, Te, Hg or Tl can be too wide as well as too narrow."]}, "run_times": {"this_property": ["HSE06 single point (12 atoms, 3×3×3 k-mesh): 49 s on 16 vCPUs (Intel Xeon).", "HSE06 DFPT permittivity and Born charges with their ground state (12 atoms, 3×3×3 k-mesh, 10×10×10 k-mesh for the field's response in a reduced basis, 2×2×2 k-mesh for the exact exchange in that response): 13 min on 32 vCPUs (AMD EPYC).", "Together these used 7.4 vCPU-hours."]}}